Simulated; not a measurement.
{"formula": "SrMg8Pd4", "space_group": "I4/mmm", "property": "plasma frequency and Fermi velocity", "method": {"name": "r²SCAN", "program": "The DFT code and BoltzTraP2 26.3.1", "known_error": "In our tests on 28 metals, its plasma frequencies missed the measured ones by 13% in the median and were mostly too high, most of all in the magnets Fe and FeSn, at 1.7 and 2.6 times the measured."}, "notes": ["BoltzTraP2 interpolated the bands from 1503 irreducible k-points. The sums over the Fermi surface are at 300 K, without spin–orbit coupling. The plasma frequency is Drude's, unscreened. All electrons are taken to have one mean free path λ, which isn't calculated. Correlations that make electrons heavier are left out."], "structure": {"cell": {"a": 9.484, "c": 5.678}, "sites": [["Sr", "2a", 0, 0, 0], ["Mg", "8i", 0.3387, 0, 0], ["Mg", "8j", 0.2747, 0.5, 0], ["Pd", "8f", 0.25, 0.25, 0.25]], "relaxed_in": "r²SCAN", "starting_structure": "a calculated one from the Alexandria database"}, "values": {"plasma_frequency_eV": 5.07, "rms_fermi_velocity_1e5_m_per_s": 6.89, "resistivity_times_mean_free_path_1e-16_ohm_m2": 14.0, "lowest_plasma_frequency_eV": 3.99, "highest_plasma_frequency_eV": 5.53, "resistivity_times_mean_free_path_along_best_axis_1e-16_ohm_m2": 12.0, "resistivity_times_mean_free_path_along_worst_axis_1e-16_ohm_m2": 20.9}, "ground_state": {"method": "r²SCAN", "program": "dft", "energy_above_hull_meV_per_atom": 39, "magnetic_order": "none"}, "notes_on_the_results": {"notes": ["The plasma frequency is 5.53 eV in the ab plane and 3.99 along c, with a root mean square of 5.07. On their own k-mesh, these sums have 0.41 states per eV and atom at the Fermi level.", "The resistivity times λ is 12.0 × 10⁻¹⁶ Ω m² in the ab plane and 20.9 along c, with a harmonic mean of 14.0."]}, "run_times": {"this_property": ["r²SCAN single point with band energies (13 atoms, 180 k-points, bands at 42 k-points): 20 s on 4 vCPUs (AMD EPYC).", "r²SCAN single point with band energies, 9 runs (13 atoms, 180 k-points): from 13 s (bands at 94 k-points) to 32 s (bands at 320 k-points) on 16 vCPUs, summing to 3.6 min.", "BoltzTraP2, band interpolation and Boltzmann transport, 5 runs (13 atoms, 8 bands): from 6 s (42 irreducible k-points) to 25 s (1,503 irreducible k-points) on 4 vCPUs (AMD EPYC), summing to 59 s.", "Together these used 63 vCPU-minutes."]}}